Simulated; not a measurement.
{"formula": "Zr4Ni3Al16", "space_group": "P4/mmm", "property": "optical response and colour of a metal", "method": {"name": "r²SCAN", "program": "dft", "known_error": "In our tests on 21 metals, its reflectance near 633 nm missed the measured one by 4 percentage points in the median, but by 19 to 28 in copper, TiN and AuAl₂, and in an earlier test by 38 in VN."}, "notes": ["The spectrum is that of independent particles, without local fields or spin–orbit coupling. The free electrons' damping isn't calculated, but taken as 0.1 eV. The transitions between bands are smeared by 0.1 eV, and their lifetimes, which would smooth peaks and dips, are left out.", "A reflectance is a flat surface's at normal incidence, and the colour is that of its mirror reflection in daylight. They and ε are means over polarisations. The film is free-standing and has that mean ε, and the sunlight is AM1.5G. The sphere is far smaller than the wavelength, and a value for a range is a mean over photon energy. The dip is the lowest clear local minimum from 390 to 750 nm, and its place is only rough.", "The lowest plasmon is taken as the first energy at which ε₁ rises through zero with an ε₂ under 2, or under 5 if that zero is sharp. The strongest peak of energy loss can lie far higher. Over 8 eV ε₁ often grazes zero, so the plasmon can be many eV wide, and another zero could have counted. Its energy hasn't been tested against measurement."], "structure": {"cell": {"a": 5.869, "c": 10.814}, "sites": [["Zr", "4i", 0, 0.5, 0.1886], ["Ni", "1a", 0, 0, 0], ["Ni", "2e", 0, 0.5, 0.5], ["Al", "2g", 0, 0, 0.216], ["Al", "2h", 0.5, 0.5, 0.196], ["Al", "4j", 0.2772, 0.2772, 0], ["Al", "8r", 0.2544, 0.2544, 0.379]], "relaxed_in": "r²SCAN", "starting_structure": "a calculated one from the Alexandria database"}, "values": {"unscreened_plasma_energy_of_free_electrons_eV": 3.72, "least_unscreened_plasma_energy_over_polarisations_eV": 3.32, "polarisation_of_plasmon_and_onset": "across c", "lowest_plasmon_eV": 16.39, "interband_onset_eV": null, "reflectance_percent": {"450 nm": 51, "550 nm": 50, "633 nm": 52, "650 nm": 53}, "permittivity_at_633_nm": {"ε1": 1.4, "ε2": 19}, "dip_in_reflectance": {"wavelength_nm": 390, "reflectance_percent": 48}, "interband_ε2": {"0.5 eV": 81, "0.75 eV": 45, "1 eV": 32, "1.25 eV": 28, "1.5 eV": 25, "2 eV": 19, "3 eV": 15, "5 eV": 12}, "colour_CIELAB": {"L*": 77, "a*": 0, "b*": 0, "C*": 0}, "sunlight_absorbed_by_an_opaque_piece_percent": 42, "daylight_through_a_10_nm_film_percent": 23, "width_of_hyperbolic_range_eV": 0.0, "absorption_of_a_small_sphere_in_water_um2_per_um3": {"400 to 700 nm": 14, "700 to 1350 nm": 5.4}, "mean_interband_ε2_from_800_to_2500_nm": 39}, "ground_state": {"method": "r²SCAN", "program": "dft", "energy_above_hull_meV_per_atom": 83, "magnetic_order": "none"}, "notes_on_the_results": {"notes": ["The free electrons' plasma energy is 3.72 eV (3.9 across c and 3.3 along c). The plasmon is given for light polarised across c, where the crystal conducts best. That polarisation's ε₁ first rises through zero at 1.81 eV, but with an ε₂ of 19 that is too damped to count as a plasmon. The lowest zero that is sharp, or has little loss, is the plasmon at 16.39 eV.", "For light polarised across c, the ε₂ of the transitions between bands is already over 1 at 0.3 eV, the lowest energy that is looked at, so no onset is given. A clear window, in which it stays under 1 just above the plasmon, is looked for only where the plasmon lies under 5 eV.", "The absorption of a small sphere of it in water has no strong, clear peak between 0.5 and 5 eV, but rises to 44 μm² per μm³ by 5 eV. The sphere's plasmon needs ε₁ near −3.5 and a small ε₂.", "From 2.79 eV to 3.63 eV, ε₁ is negative for one polarisation and positive for another, and that is the widest of several such stretches. But to count as hyperbolic it has to be larger in size than ε₂ in both, and no such range is 0.05 eV wide. Within that stretch it comes nearest at 3.47 eV, where ε is 2.5 + 17i across c and −2.2 + 16i along c."]}, "run_times": {"this_property": ["r²SCAN single point with independent-particle optics (23 atoms, 192 k-points, 48-point k-mesh for the optics, 223 bands, k·p interpolation between the k-points): 38 s on 16 vCPUs (AMD EPYC)."]}}